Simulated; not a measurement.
{"fragment": "CHCHCO", "formula": "C3H2O", "face": "Ru(0001)", "about": "Part of a network of reactions for the thermal atomic layer deposition of Ru on itself. The slab was cut from the crystal at rev-vdW-DF2's lattice (a = 2.711, c = 4.276 Å), and is 6.4 Å thick, with its lowest 50% of atoms held. In rev-vdW-DF2's tests of this slab with Cl, CO and an adatom, a finer k-mesh than the energies' moved an energy of adsorption by up to 0.01 eV (0.5%), a wider cell (where the site was the same) by 0.01 eV (0.6%), and more held layers by 0.07 eV (3.3%), where the percentages are of those energies' mean size.", "method": "Plane-wave PAW DFT. rev-vdW-DF2 made the structures and vibrations, from starts that learned potentials proposed, and r²SCAN+rVV10, optB88-vdW and RPBE are single points on those structures. optB88-vdW is close kin to rev-vdW-DF2, so their agreement shows little, and RPBE has no dispersion, so it binds large fragments too weakly. A star marks what is adsorbed. Each fragment is alone in its cell on a clean face, where a film that grows is crowded and rough. Energies are electronic, with no zero-point energy unless they say so. The slab is Ru64, with its lowest 32 atoms held, in a cell of 1.02 nm² by 22.5 Å, with a dipole correction. Its k-mesh is 2×2 shifted for structures and 3×3 shifted for energies, which are extrapolated from a Gaussian smearing of 0.2 eV. Each energy had a search for lower electronic states. rev-vdW-DF2's also tested for a magnet, and the other methods have spin only where it found one. Free molecules and solids were relaxed in rev-vdW-DF2 too, in cells and meshes of their own, and each method has one cutoff for them and the slab. Atoms count as bonded within 1.22 times the sum of their covalent radii plus 0.1 Å, and hollows of different stacking aren't told apart. Wavenumbers are with the slab held still, so by the reduced mass the stretch of a bond to one of its atoms is too low, by up to about half where that atom is much the lighter.", "search": "The learned potential PET-MAD relaxed 112 starts, which were made by docking it at random sites. It then tried 64 changes to the lowest. Another learned potential relaxed 144 more starts. DFT relaxed 3 of the proposed structures.", "known_errors": ["Against 9 binding energies of H, O and small molecules on Ru, Rh and Ir, derived from measurements, the mean absolute error was 0.33 eV (29% of the mean size) in rev-vdW-DF2, 0.49 (43%) in r²SCAN+rVV10, 0.33 (29%) in optB88-vdW and 0.29 (25%) in RPBE. In rev-vdW-DF2, all of them were too strong. RPBE's error is mostly that of NH₃ and two alkanes, which it binds too weakly or not at all. In rev-vdW-DF2, 7 differences between them of over 0.2 eV (0.61 on average) were 25% off, and 100% had the right sign. So rev-vdW-DF2 missed our pass mark (0.2 eV and 25%, with differences under 50% off and 85% right in sign). Trends between faces are barely tested. No measured case had a halogen, a precursor or a large ligand, or was on Mo or a compound.", "A random 75 early fragments were searched again, about three times as hard and from another seed. In rev-vdW-DF2 that found a state over 0.1 eV lower (3% of a mean formation energy) in 6 of them, by at most 0.8 eV. The larger ones among them had had about 50 to 65 starts on PET-MAD, where later ones have 112."], "first_starts_that_became_something_else_on_PET-MAD": {"CCHCHO*": 2, "CHCCO* + H*": 1}, "formation_energy_eV": {"reaction": "3 CH4(g) + H2O(g) → CHCHCO* + 6 H2(g)", "rev-vdW-DF2": 2.67, "r²SCAN+rVV10": 2.94, "optB88-vdW": 2.76, "RPBE": 4.14, "range": "1.47 eV, 47% of their mean size (0.27 eV without RPBE)", "signs": "agree"}, "in_rev-vdW-DF2": {"bonded": "C to 3 Ru (×2); C to 1 Ru; O to 1 Ru", "bonds_to_the_slab_Å": {"C1–Ru(s)": [2.04, 2.2, 2.35], "C3–Ru(s)": [2.22], "C5–Ru(s)": [2.07, 2.31, 2.43], "O6–Ru(s)": [2.09]}, "own_bonds_Å": {"C1–H2": 1.13, "C1–C3": 1.43, "C3–H4": 1.1, "C3–C5": 1.45, "C5–O6": 1.31}, "bader_charge_e": -0.94, "bader_charges_e": {"C1": -0.38, "H2": 0.03, "C3": -0.08, "H4": 0.07, "C5": 0.43, "O6": -1.01}, "work_function_eV": {"clean": 5.3, "with_it": 5.12}, "d_band_centre_of_the_bonded_atoms_when_clean_eV": -1.46, "largest_move_of_a_slab_atom_Å": 0.09, "wavenumbers_cm-1": "155 192 257 343 363 429 454 524 588 720 844 970 1103 1177 1223 1309 2653 3022", "poses_and_their_eV_above_it_on_the_structures_mesh": [["C to 3 Ru (×2); C to 1 Ru; O to 1 Ru", 0.0], ["C to 3 Ru (×2); C to 1 Ru; O to 1 Ru", 0.04], ["C to 3 Ru (×2); C to 1 Ru; O to 1 Ru", 0.1]], "structure_Å": "C1 0.00 0.00 1.54; H2 0.11 1.00 2.05; C3 -0.97 -0.85 2.16; H4 -1.60 -0.50 3.00; C5 -1.19 -2.18 1.63; O6 -2.21 -2.90 2.04; Ru(s) 1.29 -0.59 0.06; Ru(s) -0.13 1.81 0.03; Ru(s) -1.52 -0.54 0.04; Ru(s) -2.85 -2.95 0.04; Ru(s) -0.09 -2.94 0.06"}, "run_times": ["a search for a fragment's poses with the learned potential PET-MAD (70 atoms): 287 s on 16 vCPUs (AMD EPYC).", "relaxations with a learned potential, and not DFT (70 atoms): 17 s on one shared H100.", "rev-vdW-DF2 relaxation of a slab, 4 runs (64 to 70 atoms): 29 to 408 s each on 16 vCPUs (AMD EPYC, Intel Xeon).", "rev-vdW-DF2 single point on a slab, with a search for lower electronic states, 3 runs (64 to 70 atoms): 16 to 310 s each on 16 vCPUs (AMD EPYC).", "r²SCAN+rVV10 single point on a slab, with a search for lower electronic states, 2 runs (64 to 70 atoms): 130 to 138 s each on 16 vCPUs (AMD EPYC).", "optB88-vdW single point on a slab, with a search for lower electronic states, 2 runs (64 to 70 atoms): 32 to 163 s each on 16 vCPUs (AMD EPYC, Intel Xeon).", "RPBE single point on a slab, with a search for lower electronic states, 2 runs (64 to 70 atoms): 24 to 67 s each on 16 vCPUs (AMD EPYC, Intel Xeon).", "rev-vdW-DF2 force constants of an adsorbate by finite differences in the DFT code (70 atoms): 726 s on 16 vCPUs (AMD EPYC)."]}